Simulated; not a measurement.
{"formula": "AgAs2O6", "space_group": "C2/c", "property": "band gap and magnetic moments under pressure", "method": {"name": "r²SCAN, from cells of slightly less and more volume with the shape and atoms relaxed, at 0 K", "program": "dft", "known_error": "In our tests of r²SCAN on nine mostly stiff crystals without moments, the gap's dE/d ln V was on average 1.0 eV from the measured one and its dE/dP 7 meV per GPa, though a soft crystal's error per GPa can be many times that, and those tests say nothing of a magnet's slopes."}, "notes": ["The remaining notes are on the crystal's structure and ground state.", "r²SCAN can choose the wrong magnetic order, or give one to a crystal that really has none."], "caution": "Some of these results are doubtful; see the notes after them.", "structure": {"cell": {"a": 11.279, "b": 9.095, "c": 5.293, "beta": 109.81}, "sites": [["Ag", "4e", 0, 0.1248, 0.25], ["As", "8f", 0.2298, 0.4015, 0.241], ["O", "8f", 0.113, 0.0833, 0.6537], ["O", "8f", 0.1625, 0.497, 0.4467], ["O", "8f", 0.1704, 0.2352, 0.1939]], "relaxed_in": "r²SCAN", "starting_structure": "a calculated one from the Alexandria database"}, "values": {"gap_slope_with_pressure_meV_per_GPa": null, "gap_slope_with_log_volume_eV": null, "least_direct_gap_slope_with_log_volume_eV": -0.72, "log_moment_slope_with_log_volume": -0.56, "hydrostatic_bulk_modulus_GPa": 43.8}, "ground_state": {"method": "r²SCAN", "program": "dft", "energy_above_hull_meV_per_atom": 84, "band_gap_eV": 0.5, "magnetic_order": "antiferromagnetic"}, "notes_on_the_results": {"notes": ["With 2% less and more volume (steps of 0.02 in ln V), and the shape and atoms relaxed, in the same magnetic order, the pressure changes by +0.92 and −0.83 GPa, which is a bulk modulus of 43.8 GPa. Each 1% of volume changes a by 0.24%, b by 0.50% and c by 0.19%, and the angles too.", "The r²SCAN gap changes by +10 meV when squeezed and by +1 meV when stretched. Those make no single slope. The squeezed side alone gives a dE/d ln V of −0.50 eV and the stretched side 0.06, and neither counts as a result.", "The least direct gap changes by +16 meV when squeezed and by −12 meV when stretched, so its dE/d ln V is −0.72 eV and its dE/dP is 16.3 meV per GPa.", "The integral of the spin density's size, which is 0.10 μB per atom, changes by +1.15% when squeezed and by −1.08% when stretched, so d ln m/d ln V is −0.56.", "In this method a strain lowers the structure's energy, so it is mechanically unstable, and these results are for it with its symmetry kept.", "A slope of under 1 eV in the volume is within the method's error, so even its sign is unsure.", "The remaining notes are on the crystal's structure and ground state.", "Started from a learned potential's guess instead, DFT relaxes the crystal into another form, with space group C2/c and 14.12 Å³ per atom, which is 9 meV per atom lower.", "The crystal lies 84 meV per atom above another structure of this formula, one from our own calculations in space group C2/c too but with its atoms arranged differently.", "Without a U, the gap in r²SCAN of a compound with moments on an open d shell can be several times too narrow."]}, "run_times": {"this_property": ["r²SCAN relaxation in a fixed cell, 7 runs (36 atoms, 72 k-points, spin-polarised): from 54 s (2 steps) to 2.4 min (7 steps) on 16 vCPUs (Intel Xeon), summing to 13 min.", "r²SCAN single point with band energies, 3 runs (36 atoms, 72 k-points, spin-polarised): from 45 s (bands at 19 k-points) to 68 s (bands at 30 k-points) on 16 vCPUs (Intel Xeon), summing to 3.0 min.", "Together these used 4.2 vCPU-hours."]}}